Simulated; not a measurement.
{"formula": "Mg(BF4)2", "space_group": "C2/m", "property": "phonon spectrum", "method": {"name": "harmonic phonons by finite displacements in r²SCAN+rVV10", "program": "The DFT code for the forces and phonopy 4.13 for the interpolation, with our own scripts for the force constants and sums", "known_error": "In our tests of r²SCAN on insulators without moments, the highest optical frequency at Γ, without any longitudinal shift, was typically 1.3% from the measured one (91 crystals) and the entropy at 298 K 1.2% (62), with nine in ten within about 6 and 4%, but one soft polar mode was 30% too low."}, "notes": ["The force constants are from frozen waves at 6 distinct wavevectors, on a superlattice that is at least 10 Å across.", "The LO–TO splitting is from Born charges and ε∞ found by perturbation theory with r²SCAN.", "The optical frequencies at Γ are without the shift of the longitudinal modes.", "The sums over the modes are given whether or not the crystal survives to each temperature, and leave out anharmonicity and thermal expansion.", "An instability between the calculated wavevectors could be missed, as could a weak one to a uniform strain.", "The Debye temperature is that of a Debye spectrum with the same mean frequency, and can lie far from the usual one, which rests on the sound waves.", "The dispersion's lines are in the reciprocal axes of the conventional cell, and run from Γ up to the wave that doubles the primitive cell. A point with * is interpolated, which is least sure for the lowest branches, and can make a real mode imaginary. At ζ = 0 the longitudinal modes have their shift for that direction.", "Wavevectors q are in the reciprocal axes of the conventional cell.", "The remaining notes are on the crystal's structure and ground state.", "The gap of a halide in r²SCAN+rVV10 is typically 25 to 35% too narrow, by our tests."], "caution": "Some of these results are doubtful; see the notes after them.", "values": {"has_imaginary_modes": false, "highest_frequency_cm-1": 1319, "optical_frequencies_at_gamma_cm-1": [41, 48, 78, 118, 131, 144, 183, 201, 203, 311, 317, 349, 349, 353, 361, 362, 501, 507, 546, 551, 571, 573, 803, 815, 936, 949, 954, 966, 1207, 1230], "highest_longitudinal_frequency_at_gamma_cm-1": 1318, "frequencies_at_zone_boundary_cm-1": {"q = (1, 0, 1/2)": [35, 60, 89, 97, 110, 116, 140, 156, 159, 169, 184, 206, 308, 321, 341, 346, 348, 368, 373, 500, 505, 545, 563, 566, 576, 797, 805, 947, 961, 999, 1024, 1224, 1247], "q = (0, 0, 1/2)": [50, 65, 73, 76, 79, 88, 126, 129, 136, 149, 159, 191, 321, 328, 332, 357, 366, 368, 406, 505, 506, 538, 542, 575, 581, 814, 817, 939, 939, 962, 966, 1237, 1316], "q = (1/2, 1/2, 1/2)": [60, 80, 83, 99, 126, 127, 136, 139, 158, 163, 181, 202, 309, 316, 334, 354, 356, 362, 376, 495, 509, 551, 563, 568, 571, 798, 804, 942, 962, 989, 1036, 1231, 1241], "q = (1, 0, 0)": [62, 98, 103, 105, 105, 121, 137, 151, 164, 164, 175, 182, 306, 332, 338, 344, 348, 369, 382, 501, 506, 535, 569, 571, 575, 796, 808, 930, 981, 983, 1095, 1198, 1225], "q = (1/2, 1/2, 0)": [71, 74, 87, 95, 122, 123, 147, 149, 153, 167, 170, 197, 309, 322, 341, 345, 360, 363, 384, 495, 513, 541, 562, 570, 579, 796, 809, 927, 969, 981, 1104, 1210, 1211]}, "dispersion_cm-1": {"(ζ, 0, 0)": {"ζ = 0": [0, 0, 0, 41, 48, 78, 118, 131, 144, 183, 201, 203, 317, 348, 349, 353, 361, 362, 387, 501, 507, 546, 551, 571, 576, 803, 815, 936, 949, 966, 1103, 1214, 1230], "ζ = 1/2*": [49, 65, 67, 85, 86, 105, 127, 138, 152, 170, 189, 192, 323, 330, 346, 348, 350, 369, 384, 500, 507, 540, 555, 573, 579, 800, 812, 933, 966, 974, 1099, 1206, 1227], "ζ = 1": [62, 98, 103, 105, 105, 121, 137, 151, 164, 164, 175, 182, 306, 332, 338, 344, 348, 369, 382, 501, 506, 535, 569, 571, 575, 796, 808, 930, 981, 983, 1095, 1198, 1225]}, "(0, ζ, 0)": {"ζ = 0": [0, 0, 0, 41, 48, 78, 118, 132, 145, 183, 201, 203, 311, 341, 349, 349, 353, 361, 409, 501, 507, 546, 551, 573, 575, 803, 815, 936, 949, 954, 1119, 1207, 1230], "ζ = 1/2*": [61, 68, 90, 100, 122, 124, 143, 150, 163, 168, 169, 198, 313, 326, 343, 345, 361, 363, 368, 496, 509, 555, 556, 569, 573, 797, 806, 937, 969, 986, 1095, 1209, 1211], "ζ = 1": [62, 98, 103, 105, 105, 121, 137, 151, 164, 164, 175, 182, 306, 332, 338, 344, 348, 369, 382, 501, 506, 535, 569, 571, 575, 796, 808, 930, 981, 983, 1095, 1198, 1225]}, "(0, 0, ζ)": {"ζ = 0": [0, 0, 0, 41, 48, 78, 119, 131, 144, 183, 201, 203, 312, 317, 349, 352, 361, 362, 403, 505, 507, 546, 551, 571, 574, 815, 817, 936, 949, 957, 966, 1230, 1318], "ζ = 1/4*": [41, 46, 49, 52, 66, 82, 115, 131, 142, 168, 185, 197, 317, 323, 337, 357, 362, 367, 405, 505, 506, 542, 546, 573, 578, 815, 817, 937, 943, 962, 964, 1233, 1317], "ζ = 1/2": [50, 65, 73, 76, 79, 88, 126, 129, 136, 149, 159, 191, 321, 328, 332, 357, 366, 368, 406, 505, 506, 538, 542, 575, 581, 814, 817, 939, 939, 962, 966, 1237, 1316]}}, "density_of_states": {"bin_width_cm-1": 100, "percent_of_modes": [12, 23, 1, 21, 3, 16, 0, 2, 4, 9, 3, 0, 6, 0]}, "mean_frequency_cm-1": 460, "mean_frequency_by_element_cm-1": {"Mg": 336, "B": 904, "F": 365}, "debye_temperature_of_the_mean_frequency_K": 883, "widest_gap_cm-1": 213, "branch_groups": [{"branches": 12, "range_cm-1": [0, 206], "kinetic_energy_percent": {"F": 91}}, {"branches": 7, "range_cm-1": [305, 409], "kinetic_energy_percent": {"F": 68, "Mg": 32}}, {"branches": 2, "range_cm-1": [495, 513], "kinetic_energy_percent": {"F": 87, "B": 11}}, {"branches": 4, "range_cm-1": [535, 583], "kinetic_energy_percent": {"F": 86}}, {"branches": 2, "range_cm-1": [796, 817], "kinetic_energy_percent": {"F": 97}}, {"branches": 4, "range_cm-1": [927, 1119], "kinetic_energy_percent": {"B": 79, "F": 20}}, {"branches": 2, "range_cm-1": [1197, 1319], "kinetic_energy_percent": {"B": 76, "F": 24}}], "zero_point_energy_meV_per_atom": 85.6, "vibrational_free_energy_meV_per_atom": {"50 K": 85, "100 K": 83, "200 K": 73, "298 K": 57, "600 K": -27, "1000 K": -189}, "vibrational_entropy_J_per_K_mol_atoms": {"50 K": 1.9, "100 K": 5.9, "200 K": 13.3, "298 K": 19.3, "600 K": 33.0, "1000 K": 44.6}, "isochoric_heat_capacity_J_per_K_mol_atoms": {"50 K": 3.8, "100 K": 7.9, "200 K": 13.4, "298 K": 16.9, "600 K": 21.8, "1000 K": 23.6}, "isochoric_specific_heat_at_298_K_J_per_g_K": 0.937, "mean_on_site_force_constant_N_per_m": {"Mg": 187, "B": 593, "F": 236}, "rms_displacement_along_one_axis_at_298_K_Å": {"Mg": 0.103, "B": 0.107, "F": 0.146}, "rms_displacement_along_one_axis_at_0_K_Å": {"Mg": 0.053, "B": 0.056, "F": 0.069}, "rms_displacement_by_axis_at_298_K_Å": {"Mg": {"a": 0.09, "b": 0.089, "c": 0.125}, "B": {"a": 0.098, "b": 0.106, "c": 0.115}, "F": {"a": 0.139, "b": 0.141, "c": 0.157}}}, "structure": {"cell": {"a": 8.75, "b": 5.094, "c": 5.433, "beta": 89.83}, "sites": [["Mg", "2a", 0, 0, 0], ["B", "4i", 0.3407, 0, 0.2979], ["F", "4i", 0.2017, 0, 0.1639], ["F", "4i", 0.3171, 0, 0.543], ["F", "8j", 0.0748, 0.2758, 0.777]], "relaxed_in": "r²SCAN+rVV10", "starting_structure": "a calculated one, made by putting other elements into a structure from the Materials Project or the Crystallography Open Database and relaxing it with the learned potential PET-OMat"}, "ground_state": {"method": "r²SCAN+rVV10", "program": "dft", "energy_above_hull_meV_per_atom": 0, "magnetic_order": "none"}, "notes_on_the_results": {"notes": ["The zone's boundary is listed only where a wave doubles the cell. The softest mode there has 89% of its kinetic energy on F. F moves furthest.", "The displacements are rough, since they rest on long waves that slide layers, chains or molecules past one another."]}, "run_times": {"this_property": ["r²SCAN+rVV10 single point, 23 runs (11 atoms, 128 k-points): 13 to 19 s each on 4 vCPUs (AMD EPYC), summing to 6.5 min.", "r²SCAN+rVV10 single point, 69 runs (22 atoms, 64 k-points): 6 to 12 s each on 16 vCPUs (AMD EPYC), summing to 9.4 min.", "r²SCAN DFPT permittivity and Born charges with their ground state (11 atoms, 72 k-points, further k-points of its own for the field's response): 6 s on 16 vCPUs (AMD EPYC).", "phonopy, phonon spectrum and thermal properties from given force constants (11 atoms): 4 s on 4 vCPUs (AMD EPYC).", "phonopy, phonon density of states from given force constants (11 atoms): 2 s on 4 vCPUs (AMD EPYC).", "phonopy, phonon dispersion from given force constants (11 atoms): 2 s on 4 vCPUs (AMD EPYC).", "Together these used 3.0 vCPU-hours."]}}